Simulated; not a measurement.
{"formula": "Y2PdCu4Ga3", "space_group": "P-4m2", "property": "electric field gradients and quadrupole couplings", "method": {"name": "r²SCAN", "program": "our DFT code", "known_error": "In our tests on 74 crystals, 83 quadrupole couplings of various elements lay typically 10% from the measured ones, and within 25% four times in five, though small ones can be far off."}, "notes": ["The gradients are for atoms at rest. Vzz is the tensor's principal value of largest size. A coupling is the size of eQVzz/h, for the isotope's tabulated quadrupole moment Q (Stone, IAEA, INDC(NDS)-0833, 2021). A site's number counts its element's sites in the structure's order.", "The gradient at Pd is what is left of large parts that cancel. In our repeats of gradients over 0.3 × 10²¹ V/m² that passed our other checks, our DFT code's and VASP's sizes differed by over a quarter at 3 of 36 sites of Pd and 12 of 55 of Pt."], "caution": "Some of these results are doubtful; see the notes after them.", "values": {"sites": {"Y": {"Vzz_1e21_V_per_m2": 2.32, "asymmetry": 0.01}, "Pd": {"Vzz_1e21_V_per_m2": -1.12, "asymmetry": 0.0, "isotope": "105Pd", "quadrupole_coupling_size_MHz": 17.9, "highest_NQR_line_MHz": 5.36}, "Cu1": {"Vzz_1e21_V_per_m2": -0.61, "asymmetry": 0.0, "Vzz_axis": "along c", "isotope": "63Cu", "quadrupole_coupling_size_MHz": 3.23, "highest_NQR_line_MHz": 1.61}, "Cu2": {"Vzz_1e21_V_per_m2": -0.41, "asymmetry": 0.0, "Vzz_axis": "along c", "isotope": "63Cu", "quadrupole_coupling_size_MHz": 2.18, "highest_NQR_line_MHz": 1.09}, "Cu3": {"Vzz_1e21_V_per_m2": 1.75, "asymmetry": 0.47, "Vzz_axis": "at right angles to c", "isotope": "63Cu", "quadrupole_coupling_size_MHz": 9.32, "highest_NQR_line_MHz": 4.82}, "Ga1": {"Vzz_1e21_V_per_m2": -2.85, "asymmetry": 0.0, "isotope": "69Ga", "quadrupole_coupling_size_MHz": 11.8, "highest_NQR_line_MHz": 5.9}, "Ga2": {"Vzz_1e21_V_per_m2": -0.34, "asymmetry": 0.99, "isotope": "69Ga", "quadrupole_coupling_size_MHz": 1.4, "highest_NQR_line_MHz": 0.806}}}, "structure": {"cell": {"a": 4.023, "c": 10.411}, "sites": [["Y", "2g", 0, 0.5, 0.2536], ["Pd", "1a", 0, 0, 0], ["Cu", "1c", 0.5, 0.5, 0.5], ["Cu", "1d", 0, 0, 0.5], ["Cu", "2g", 0, 0.5, 0.8561], ["Ga", "1b", 0.5, 0.5, 0], ["Ga", "2g", 0, 0.5, 0.6285]], "relaxed_in": "r²SCAN", "starting_structure": "a calculated one from the Alexandria database"}, "ground_state": {"method": "r²SCAN", "program": "our DFT code", "energy_above_hull_meV_per_atom": 76, "magnetic_order": "none"}, "notes_on_the_results": {"notes": ["At Cu1, a coarser mesh of k-points changes the gradient by 7%.", "At Cu2, a coarser mesh of k-points changes the gradient by 5%.", "By Löwdin's projections, Cu1's d orbitals hold 9.70 electrons, and dxy + dx²−y² − (dxz + dyz)/2 − dz² is +0.01, with z along the axis of Vzz; Cu2's d orbitals hold 9.69 electrons, and dxy + dx²−y² − (dxz + dyz)/2 − dz² is +0.02, with z along the axis of Vzz; Cu3's d orbitals hold 9.70 electrons, and dxy + dx²−y² − (dxz + dyz)/2 − dz² is +0.01, with z along the axis of Vzz. These counts move charge from anions to cations, so they compare only between sites with like neighbours, and to about 0.03 electron. A positive imbalance makes Vzz more positive, but uneven p orbitals, which aren't counted, often outweigh it.", "At Y, Pd, Ga1 and Ga2, a coarser mesh of k-points may change the gradient by up to a quarter, or by 0.04 × 10²¹ V/m² where it is small.", "Where the asymmetry is near 1, Vzz's sign and axis say little."]}, "run_times": {"this_property": ["Our DFT code, r²SCAN single point with electric field gradients, 2 runs (10 atoms): 15 s (1,152 k-points) and 59 s (2,312 k-points) on 16 vCPUs.", "Our DFT code, r²SCAN single point (10 atoms, 576 k-points): 90 s on 4 vCPUs (Intel Xeon).", "Together these used 26 vCPU-minutes."]}}